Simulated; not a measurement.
{"formula": "MgMnPtO6", "space_group": "P-31c", "property": "relaxed structure and formation energy", "method": {"name": "r²SCAN", "program": "our DFT code", "known_error": "On oxides and halides in our tests, it missed measured formation enthalpies by 0.07 eV per atom and volumes by 1% on average. Its competing phases and elements may have used any of our builds. Put on one zero, their energies agreed within 0.13 meV per atom in nine of ten, but about one magnetic run in fifty ended in another state."}, "notes": ["A learned potential took the relaxation's first steps, and DFT finished it. No distortion of lower symmetry was looked for, except any that an order of spins or orbitals brings, so the crystal may be unstable against one.", "The values with spin–orbit coupling rest on a further run, with no atom moved and the spins started along c. All the others leave it out. In our tests on six compounds, our DFT code and VASP differed by 0.01 eV per atom on average in the coupling's effect on the formation energy.", "The hull is built from a list of measured and predicted phases of these elements, in the same method. Most of those were relaxed by a learned potential and then loosely by DFT, which in a few left the potential's cell as it was.", "In our tests the cohesive energies of 22 transition metals missed by 0.4 eV per atom on average, and a compound carries its elements' errors in proportion.", "The states at the Fermi level are averaged over about 0.1 eV.", "Our list of phases has no other structure of this formula, so none was compared.", "Without a U, r²SCAN can turn an insulating oxide or halide with moments into a metal.", "r²SCAN can give a metal moments that are too large, or that the real one lacks, and can choose the wrong order."], "structure": {"cell": {"a": 4.951, "c": 8.279}, "sites": [["Mg", "2c", "1/3", "2/3", 0.25], ["Mn", "2b", 0, 0, 0], ["Pt", "2d", "2/3", "1/3", 0.25], ["O", "12i", 0.0033, 0.3274, 0.6205]], "relaxed_in": "r²SCAN", "before_relaxation": {"source": "a calculated one from the Alexandria database", "space_group": "P-31c", "cell": {"a": 5.056, "c": 8.433}, "sites": [["Mg", "2c", "1/3", "2/3", 0.25], ["Mn", "2b", 0, 0, 0], ["Pt", "2d", "2/3", "1/3", 0.25], ["O", "12i", 0.0042, 0.3328, 0.6212]]}}, "values": {"formation_energy_eV_per_atom": -1.366, "energy_above_hull_meV_per_atom": 210, "cohesive_energy_eV_per_atom": 4.44, "band_gap_eV": 0.0, "states_at_fermi_level_per_eV_per_atom": 0.4, "unenhanced_sommerfeld_coefficient_mJ_per_K2_per_mol_of_atoms": 0.95, "density_g_per_cm3": 7.0, "volume_Å3_per_atom": 9.76, "magnetic_order": "ferrimagnetic", "kind_of_order_is_decided_in_this_method": true, "net_moment_μB_per_formula_unit": 1.0, "formation_energy_with_spin_orbit_eV_per_atom": -1.379, "band_gap_with_spin_orbit_eV": 0.0, "states_at_fermi_level_with_spin_orbit_per_eV_per_atom": 0.44, "dimensions_of_bonding": 3, "is_polar": false, "nearest_neighbours_Å": {"Mn–O": 1.9, "Pt–O": 1.97, "Mg–O": 1.99}, "neighbours": {"Mg": "6 O at 1.99 Å [MgO₆ octahedron, angles 85 to 94°]", "Mn": "6 O at 1.90 Å [MnO₆ octahedron, angles 85 to 95°]", "Pt": "6 O at 1.97 Å [PtO₆ octahedron, angles 85 to 93°]", "O": "1 Mn at 1.90 Å, 1 Pt at 1.97 Å and 1 Mg at 1.99 Å"}, "shortest_distances_of_other_pairs_Å": {"Mg–Pt": 2.86, "Mg–Mn": 3.53, "Mn–Pt": 3.53}, "lowest_mixture_of_other_formulas": [{"formula": "MgMnO3", "space_group": "R-3", "share_of_atoms": 0.556, "formation_energy_eV_per_atom": -2.455, "structure_is_from": "the Materials Project"}, {"formula": "PtO2", "space_group": "Pnnm", "share_of_atoms": 0.333, "formation_energy_eV_per_atom": -0.625, "structure_is_from": "the Materials Project"}, {"formula": "O2", "space_group": "C2/m", "share_of_atoms": 0.111, "formation_energy_eV_per_atom": -0.028, "structure_is_from": "the Materials Project"}], "energy_above_that_mixture_meV_per_atom": 210}, "notes_on_the_results": {"notes": ["Through its 6 O, Mg shares edges with 3 Pt, and corners with 6 Mn. Through its 6 O, Mn shares corners with 6 Mg and 6 Pt. Through its 6 O, Pt shares edges with 3 Mg, and corners with 6 Mn.", "The formation energy is relative to hcp Mg, antiferromagnetic δ-Mn (lower in r²SCAN than its usual form), fcc Pt and O₂ molecules."]}, "run_times": {"relaxation_and_ground_state": ["The learned potential PET-OMat, first guess at the structure, which DFT may not use (18 atoms): 10 s on 4 vCPUs (AMD EPYC).", "Our DFT code, r²SCAN single point, 11 runs (18 atoms): from 10 s (144 k-points, light settings) to 27 s (144 k-points, spin-polarised, light settings) on 4 vCPUs (AMD EPYC), summing to 3.0 min.", "Our DFT code, r²SCAN single point, 16 runs (spin-polarised): from 9 s (18 atoms, 144 k-points, light settings) to 3.2 min (72 atoms, 192 k-points) on 16 vCPUs (AMD EPYC), summing to 8.9 min.", "Our DFT code, r²SCAN relaxation, 3 runs (spin-polarised): from 31 s (18 atoms, 320 k-points, 6 steps) to 3.6 min (72 atoms, 64 k-points, 7 steps) on 16 vCPUs (AMD EPYC), summing to 4.8 min.", "Our DFT code, r²SCAN single point with band energies, 2 runs (18 atoms, 768 k-points, spin-polarised): 18 s (bands at 27 k-points) and 27 s (bands at 151 k-points) on 16 vCPUs (AMD EPYC).", "Our DFT code, r²SCAN single point with density of states (18 atoms, 144 k-points, 1,152-point k-mesh for the density of states, spin-polarised): 15 s on 16 vCPUs (AMD EPYC).", "Our DFT code, r²SCAN+SOC single point with density of states (18 atoms, 144 k-points, 1,152-point k-mesh for the density of states): 48 s on 16 vCPUs (AMD EPYC).", "Together these used 4.3 vCPU-hours."]}}